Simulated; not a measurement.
{"series": "XPS lines: The electrode's outermost Ti site at interface 1, in a stack of orthorhombic Hf₀.₅Zr₀.₅O₂ between TiN(111) electrodes, by what takes it", "what_changes": "what takes it. The atom with the hole differs too, as each member says", "about": "These values are gathered from the members' own records, and the series may have further members that aren't given here. A pair of members is compared in the methods that have both. The methods disagree on it if two put it in opposite orders, each by more than any stated margin, and it's otherwise too close to tell if one is within that margin. Signs are counted likewise. A percentage is null where the mean size is within the margin. Agreement between methods doesn't show that they're right.", "quantities": [{"quantity": "the change that the defect makes in an atom's N 1s binding energy, in eV", "methods_and_checks": ["XPS binding energies by ΔSCF in VASP 6.6.1, with plane waves to 420 eV and PAW potentials, in the meta-GGA r²SCAN, the meta-GGA LAK and the GGA PBEsol, each self-consistent. A binding energy is the total energy with one core electron taken from one atom, less the ground state's, with the atoms held. The valence electrons relax about the hole. The hole is spherical and has no spin, and the other core electrons are frozen, so there are no multiplets, spin–orbit splittings, satellites or widths. The structures were relaxed beforehand in our DFT code's r²SCAN. The runs have the one k-point (¼, ¼, 0), 0.2 eV of Gaussian smearing and no spin. The electron goes to the Fermi level, so the cell stays neutral. The hole's periodic images are removed by this study's own model of a Gaussian charge between grounded plates, with the oxide's calculated optical permittivity. The metal's electrons screen the hole, partly on its own atom, whose gain is counted in the bands within about 1 eV of the Fermi level. Holes are made only in the metal and within about 5.5 Å of it, since in so small a cell a further one and its images can pull the oxide's conduction band down to the Fermi level. The defect has the lowest form that a search found near its site, from starts that were built by rule or proposed by learned potentials. It's named as it was built, and its bonds show what it became. Only a few of the added and near atoms have a hole. Most near ones were picked for a bond to an added atom or for the largest change of their potential in our DFT code, so they aren't typical. The Fermi level sets its charge. Its own images are removed by that model too, with the static permittivity and a charge that is fitted to the far atoms' levels. Each binding energy is calculated as a difference from the same line in a gas, and put on an absolute scale by the measured N 1s at 405.56 eV in NH₃ (as given in Huang, J. Chem. Theory Comput., 20, 7990, 2024). A shift uses no measured value. Against measurements, this study's HSE06 values (r²SCAN's at metals) were off on average by 0.32 eV (28.4%) in 55 shifts of atoms at interfaces or defects (with the right sign in 50 of the 51 of 0.3 eV or more), 0.33 eV (12.1%) in 16 shifts between layers (with the right sign in 16 of the 16 of 0.3 eV or more) and 0.42 eV (42% of a typical shift of 1 eV) in 38 lines counted from another element's or from a metal's Fermi level. Our marks are 25% with nine right signs in ten for each of the first two groups, and 0.5 eV for the third. By those, the first misses. Without GeO₂'s values, whose miss led us to change Ge's PAW file, the first group was 0.29 eV (26.6%) off, and the first misses. 49 more measured values have no calculated one. A measured peak's assignment to a bonding is itself often inferred, and some were measured on another shell, as Ga's and Ge's 3d. As a test of the frozen core, HSE06's shifts between gas molecules were set against all-electron ΔSCF in PySCF: N 1s was, on average over 5 shifts, 0.07 eV (2%) off. Each value is one atom's, in one small model, and atoms of one bonding differ by a few tenths of an eV in a glass. The core is frozen but for the hole."], "members": [{"member": "Al in place of Ti (built at Ti137), in the electrode's outer plane at interface 1: N117, 3.6 Å from the defect's centre, with bonds to three Ti and two Zr", "note": "With the defect, N117 lies 2.9 Å from its own site in the clean stack; 8 bonds beyond the defect's own atoms have formed or broken, so the changes include a rearrangement of the stack.", "r²SCAN": -0.35, "LAK": -0.38, "PBEsol": -0.36}, {"member": "a vacancy of Ti (built at Ti137), in the electrode's outer plane at interface 1: N116, 2.4 Å from the defect's centre, with bonds to three Zr and two Ti", "note": "With the defect, Zr162 lies 3.3 Å from its own site in the clean stack; N116 lies 3.1 Å from its own site in the clean stack; Zr162 has moved onto the site of Ti137.", "r²SCAN": -0.57, "LAK": -0.61, "PBEsol": -0.55}], "agreement": {"margin": 0.1, "all methods": {"on_each_member's_sign": {"agree": 2, "disagree": 0}, "on_each_pair's_order": {"agree": 1, "disagree": 0}}, "LAK against r²SCAN": {"on_each_member's_sign": {"agree": 2, "disagree": 0}, "on_each_pair's_order": {"agree": 1, "disagree": 0}, "mean_difference": -0.035, "mean_absolute_difference_as_percent_of_the_mean_size": 7.6, "mean_absolute_difference_in_changes_between_members_as_percent_of_their_mean_size": 4.5}, "PBEsol against r²SCAN": {"on_each_member's_sign": {"agree": 2, "disagree": 0}, "on_each_pair's_order": {"agree": 1, "disagree": 0}, "mean_difference": 0.005, "mean_absolute_difference_as_percent_of_the_mean_size": 3.3, "mean_absolute_difference_in_changes_between_members_as_percent_of_their_mean_size": 13.6}}}, {"quantity": "the change that the defect makes in an atom's O 1s binding energy, in eV", "methods_and_checks": ["XPS binding energies by ΔSCF in VASP 6.6.1, with plane waves to 420 eV and PAW potentials, in the meta-GGA r²SCAN, the meta-GGA LAK and the GGA PBEsol, each self-consistent. A binding energy is the total energy with one core electron taken from one atom, less the ground state's, with the atoms held. The valence electrons relax about the hole. The hole is spherical and has no spin, and the other core electrons are frozen, so there are no multiplets, spin–orbit splittings, satellites or widths. The structures were relaxed beforehand in our DFT code's r²SCAN. The runs have the one k-point (¼, ¼, 0), 0.2 eV of Gaussian smearing and no spin. The electron goes to the Fermi level, so the cell stays neutral. The hole's periodic images are removed by this study's own model of a Gaussian charge between grounded plates, with the oxide's calculated optical permittivity. The metal's electrons screen the hole, partly on its own atom, whose gain is counted in the bands within about 1 eV of the Fermi level. Holes are made only in the metal and within about 5.5 Å of it, since in so small a cell a further one and its images can pull the oxide's conduction band down to the Fermi level. The defect has the lowest form that a search found near its site, from starts that were built by rule or proposed by learned potentials. It's named as it was built, and its bonds show what it became. Only a few of the added and near atoms have a hole. Most near ones were picked for a bond to an added atom or for the largest change of their potential in our DFT code, so they aren't typical. The Fermi level sets its charge. Its own images are removed by that model too, with the static permittivity and a charge that is fitted to the far atoms' levels. Each binding energy is calculated as a difference from the same line in a gas, and put on an absolute scale by the measured O 1s at 539.9 eV in H₂O (as given in Huang, J. Chem. Theory Comput., 20, 7990, 2024). A shift uses no measured value. Against measurements, this study's HSE06 values (r²SCAN's at metals) were off on average by 0.32 eV (28.4%) in 55 shifts of atoms at interfaces or defects (with the right sign in 50 of the 51 of 0.3 eV or more), 0.33 eV (12.1%) in 16 shifts between layers (with the right sign in 16 of the 16 of 0.3 eV or more) and 0.42 eV (42% of a typical shift of 1 eV) in 38 lines counted from another element's or from a metal's Fermi level. Our marks are 25% with nine right signs in ten for each of the first two groups, and 0.5 eV for the third. By those, the first misses. Without GeO₂'s values, whose miss led us to change Ge's PAW file, the first group was 0.29 eV (26.6%) off, and the first misses. 49 more measured values have no calculated one. A measured peak's assignment to a bonding is itself often inferred, and some were measured on another shell, as Ga's and Ge's 3d. Of the shifts in the first two groups, O's 12 were 0.50 eV (32.1%) off. As a test of the frozen core, HSE06's shifts between gas molecules were set against all-electron ΔSCF in PySCF: O 1s was, on average over 15 shifts, 0.02 eV (1%) off. Each value is one atom's, in one small model, and atoms of one bonding differ by a few tenths of an eV in a glass. The core is frozen but for the hole."], "members": [{"member": "Al in place of Ti (built at Ti137), in the electrode's outer plane at interface 1: O146, 2.9 Å from the defect's centre, with bonds to two Ti and two Zr", "note": "With the defect, N117 lies 2.9 Å from its own site in the clean stack; 8 bonds beyond the defect's own atoms have formed or broken, so the changes include a rearrangement of the stack.", "r²SCAN": -0.35, "LAK": -0.36, "PBEsol": -0.35}, {"member": "a vacancy of Ti (built at Ti137), in the electrode's outer plane at interface 1: O146, 2.4 Å from the defect's centre, with bonds to three Zr and two Ti", "note": "With the defect, Zr162 lies 3.3 Å from its own site in the clean stack; N116 lies 3.1 Å from its own site in the clean stack; Zr162 has moved onto the site of Ti137.", "r²SCAN": 0.0, "LAK": 0.0, "PBEsol": -0.01}], "agreement": {"margin": 0.1, "all methods": {"on_each_member's_sign": {"agree": 1, "disagree": 0, "too_close_to_tell": 1}, "on_each_pair's_order": {"agree": 1, "disagree": 0}}, "LAK against r²SCAN": {"on_each_member's_sign": {"agree": 1, "disagree": 0, "too_close_to_tell": 1}, "on_each_pair's_order": {"agree": 1, "disagree": 0}, "mean_difference": -0.005, "mean_absolute_difference_as_percent_of_the_mean_size": 2.9, "mean_absolute_difference_in_changes_between_members_as_percent_of_their_mean_size": 2.9}, "PBEsol against r²SCAN": {"on_each_member's_sign": {"agree": 1, "disagree": 0, "too_close_to_tell": 1}, "on_each_pair's_order": {"agree": 1, "disagree": 0}, "mean_difference": -0.005, "mean_absolute_difference_as_percent_of_the_mean_size": 2.9, "mean_absolute_difference_in_changes_between_members_as_percent_of_their_mean_size": 2.9}}}, {"quantity": "the change that the defect makes in an atom's Zr 3d binding energy, in eV", "methods_and_checks": ["XPS binding energies by ΔSCF in VASP 6.6.1, with plane waves to 420 eV and PAW potentials, in the meta-GGA r²SCAN, the meta-GGA LAK and the GGA PBEsol, each self-consistent. A binding energy is the total energy with one core electron taken from one atom, less the ground state's, with the atoms held. The valence electrons relax about the hole. The hole is spherical and has no spin, and the other core electrons are frozen, so there are no multiplets, spin–orbit splittings, satellites or widths. The structures were relaxed beforehand in our DFT code's r²SCAN. The runs have the one k-point (¼, ¼, 0), 0.2 eV of Gaussian smearing and no spin. The electron goes to the Fermi level, so the cell stays neutral. The hole's periodic images are removed by this study's own model of a Gaussian charge between grounded plates, with the oxide's calculated optical permittivity. The metal's electrons screen the hole, partly on its own atom, whose gain is counted in the bands within about 1 eV of the Fermi level. Holes are made only in the metal and within about 5.5 Å of it, since in so small a cell a further one and its images can pull the oxide's conduction band down to the Fermi level. The defect has the lowest form that a search found near its site, from starts that were built by rule or proposed by learned potentials. It's named as it was built, and its bonds show what it became. Only a few of the added and near atoms have a hole. Most near ones were picked for a bond to an added atom or for the largest change of their potential in our DFT code, so they aren't typical. The Fermi level sets its charge. Its own images are removed by that model too, with the static permittivity and a charge that is fitted to the far atoms' levels. Each binding energy is calculated as a difference from the same line in a gas. A shift uses no measured value. Against measurements, this study's HSE06 values (r²SCAN's at metals) were off on average by 0.32 eV (28.4%) in 55 shifts of atoms at interfaces or defects (with the right sign in 50 of the 51 of 0.3 eV or more), 0.33 eV (12.1%) in 16 shifts between layers (with the right sign in 16 of the 16 of 0.3 eV or more) and 0.42 eV (42% of a typical shift of 1 eV) in 38 lines counted from another element's or from a metal's Fermi level. Our marks are 25% with nine right signs in ten for each of the first two groups, and 0.5 eV for the third. By those, the first misses. Without GeO₂'s values, whose miss led us to change Ge's PAW file, the first group was 0.29 eV (26.6%) off, and the first misses. 49 more measured values have no calculated one. A measured peak's assignment to a bonding is itself often inferred, and some were measured on another shell, as Ga's and Ge's 3d. As a test of the frozen core, HSE06's shifts between gas molecules were set against all-electron ΔSCF in PySCF: Zr 3d was, in one shift, 0.09 eV (4%) too large. Each value is one atom's, in one small model, and atoms of one bonding differ by a few tenths of an eV in a glass. The core is frozen but for the hole."], "members": [{"member": "Al in place of Ti (built at Ti137), in the electrode's outer plane at interface 1: Zr162, bonded to the added Al, with bonds to four O, one Al and one N", "note": "With the defect, N117 lies 2.9 Å from its own site in the clean stack; 8 bonds beyond the defect's own atoms have formed or broken, so the changes include a rearrangement of the stack. In r²SCAN, LAK and PBEsol the hole on Zr162 with the defect takes much of an electron from the metal, so its line is a well-screened state's, up to about 1 eV under the poorly screened one. In r²SCAN, LAK and PBEsol the hole on Zr162 in the clean stack takes much of an electron from the metal, so its line is a well-screened state's, up to about 1 eV under the poorly screened one.", "r²SCAN": -0.27, "LAK": -0.29, "PBEsol": -0.23}, {"member": "a vacancy of Ti (built at Ti137), in the electrode's outer plane at interface 1: Zr162, 0.2 Å from the defect's centre, with bonds to three N and one O", "note": "With the defect, Zr162 lies 3.3 Å from its own site in the clean stack; N116 lies 3.1 Å from its own site in the clean stack; Zr162 has moved onto the site of Ti137. In r²SCAN, LAK and PBEsol the hole on Zr162 in the clean stack takes much of an electron from the metal, so its line is a well-screened state's, up to about 1 eV under the poorly screened one.", "r²SCAN": -1.55, "LAK": -1.52, "PBEsol": -1.46}], "agreement": {"margin": 0.1, "all methods": {"on_each_member's_sign": {"agree": 2, "disagree": 0}, "on_each_pair's_order": {"agree": 1, "disagree": 0}}, "LAK against r²SCAN": {"on_each_member's_sign": {"agree": 2, "disagree": 0}, "on_each_pair's_order": {"agree": 1, "disagree": 0}, "mean_difference": 0.005, "mean_absolute_difference_as_percent_of_the_mean_size": 2.7, "mean_absolute_difference_in_changes_between_members_as_percent_of_their_mean_size": 3.9}, "PBEsol against r²SCAN": {"on_each_member's_sign": {"agree": 2, "disagree": 0}, "on_each_pair's_order": {"agree": 1, "disagree": 0}, "mean_difference": 0.065, "mean_absolute_difference_as_percent_of_the_mean_size": 7.1, "mean_absolute_difference_in_changes_between_members_as_percent_of_their_mean_size": 3.9}}}]}